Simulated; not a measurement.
{"formula": "C6H2BrF3", "space_group": "Pc", "property": "relaxed structure and formation energy", "method": {"name": "r²SCAN+rVV10", "program": "dft", "known_error": "On molecular and organic crystals with hydrogen in our tests, none with a Hubbard U, it put 14 formation energies 0.1 eV per atom below their measured enthalpies, and made volumes 5% too small, on average. Its competing phases and elements may have used any of our builds. Put on one zero, their energies agreed within 0.13 meV per atom in nine of ten, but about one magnetic run in fifty ended in another state."}, "notes": ["A learned potential took the relaxation's first steps, and DFT finished it. No distortion of lower symmetry was looked for, except any that an order of spins or orbitals brings, so the crystal may be unstable against one.", "The hull is built from a list of measured and predicted phases of these elements, in the same method. Most of those were relaxed by a learned potential and then loosely by DFT, which in a few left the potential's cell as it was.", "The cohesive energy is relative to free atoms, and not to free molecules.", "An organic compound can lie far above the hull and still keep, since its bonds change only over high barriers.", "A label such as C1 counts that element's sites, in the structure's order.", "Another structure of this formula may hold other molecules, as an isomer does, and then isn't a form of the same compound.", "In a crystal of molecules, the gap in r²SCAN+rVV10 was typically 35 to 45% narrower than by G₀W₀ in our tests."], "values": {"formation_energy_eV_per_atom": -0.481, "energy_above_hull_meV_per_atom": 290, "cohesive_energy_eV_per_atom": 5.07, "band_gap_eV": 4.46, "gap_is_direct": false, "least_direct_gap_eV": 4.48, "density_g_per_cm3": 2.35, "volume_Å3_per_atom": 12.43, "magnetic_order": "none", "dimensions_of_bonding": 0, "is_polar": true, "nearest_neighbours_Å": {"C–H": 1.08, "C–F": 1.34, "C–C": 1.38, "C–Br": 1.87}, "neighbours": {"C1, C4 and C5": "1 F at 1.34 Å and 2 C at 1.38 to 1.39 Å", "C2": "2 C at 1.39 Å (117° apart) and 1 Br at 1.87 Å", "C3 and C6": "1 H at 1.08 Å and 2 C at 1.38 Å (C–C–C 117°)", "H1 and H2": "1 C at 1.08 Å", "Br": "1 C at 1.87 Å", "F1, F2 and F3": "1 C at 1.34 Å"}, "lowest_mixture_of_other_formulas": [{"formula": "C", "share_of_atoms": 0.479}, {"formula": "HF", "space_group": "Cmc2_1", "share_of_atoms": 0.333, "formation_energy_eV_per_atom": -1.678, "structure_is_from": "our own calculations"}, {"formula": "CF4", "space_group": "C2/c", "share_of_atoms": 0.104, "formation_energy_eV_per_atom": -2.036, "structure_is_from": "the Materials Project"}, {"formula": "Br2", "share_of_atoms": 0.083}], "energy_above_that_mixture_meV_per_atom": 290}, "measured": ["Measured at 120 K: a = 6.038 Å, b = 3.878 Å, c = 13.594 Å and β = 98.47° (Probert et al., CrystEngComm, 2010; COD 7212566). The relaxed volume is 5.3% smaller. In the measured cell, the relaxed fractional coordinates put every atom but H within 0.07 Å of its measured place, and every H within 0.21 Å. A measured place of H is often rough, above all where it was found with X-rays, which hardly see H and put it too near the atom that it is bonded to.", "Measured: volume 13.12 Å³/atom (120 K, diffraction).", "Measured: volume 13.63 Å³/atom (270 K, diffraction)."], "structure": {"cell": {"a": 5.912, "b": 3.798, "c": 13.401, "beta": 97.59}, "sites": [["C", "2a", 0, 0.0709, 0], ["C", "2a", 0.0195, 0.1251, 0.8989], ["C", "2a", 0.1659, 0.176, 0.0767], ["C", "2a", 0.2162, 0.2921, 0.8767], ["C", "2a", 0.3574, 0.3391, 0.0491], ["C", "2a", 0.3881, 0.4013, 0.9501], ["H", "2a", 0.1452, 0.1298, 0.1545], ["H", "2a", 0.5383, 0.4679, 0.4302], ["Br", "2a", 0.796, 0.9675, 0.7963], ["F", "2a", 0.2409, 0.3493, 0.7801], ["F", "2a", 0.5215, 0.4425, 0.122], ["F", "2a", 0.8147, 0.0929, 0.5244]], "relaxed_in": "r²SCAN+rVV10", "before_relaxation": {"source": "a measured one from the Crystallography Open Database", "space_group": "Pc", "cell": {"a": 6.038, "b": 3.878, "c": 13.594, "beta": 98.47}, "sites": [["C", "2a", 0, 0.0706, 0], ["C", "2a", 0.0166, 0.1206, 0.9003], ["C", "2a", 0.162, 0.1781, 0.0765], ["C", "2a", 0.2102, 0.2836, 0.8801], ["C", "2a", 0.3483, 0.3365, 0.0502], ["C", "2a", 0.3777, 0.3932, 0.9525], ["H", "2a", 0.1452, 0.144, 0.1442], ["H", "2a", 0.5081, 0.4968, 0.4363], ["Br", "2a", 0.7968, 0.9655, 0.7989], ["F", "2a", 0.2337, 0.335, 0.7843], ["F", "2a", 0.5103, 0.4415, 0.1232], ["F", "2a", 0.8167, 0.0888, 0.5238]]}}, "notes_on_the_results": {"notes": ["Its volume ends 5% smaller than in the measured structure from which it began. The calculation leaves out thermal and zero-point expansion.", "The strongest bonds, judged by their lengths, form separate C₆H₂BrF₃ groups, and the shortest contact between those is H–F at 2.40 Å. Between atoms other than H it is F–F at 2.90 Å.", "The formation energy is relative to graphite, H₂ molecules, solid Br₂ and F₂ molecules.", "Another structure of this formula, in space group P2_1, lies 1 meV per atom above the crystal, which counts as a tie, and has nearly the same volume.", "No moments survive from a start with parallel spins.", "The band gap is indirect, from Γ to a point near k = (0.44, 0, 0.1). The least direct gap lies at a point near k = (0.44, 0, 0.1). Here k is in the reciprocal axes of the conventional cell."]}, "run_times": {"relaxation_and_ground_state": ["The learned potential PET-MAD, first guess at the structure, which DFT may not use (24 atoms): 14 s on 4 vCPUs (AMD EPYC).", "r²SCAN+rVV10 single point (24 atoms, 36 k-points, spin-polarised): 10 s on 16 vCPUs (AMD EPYC).", "r²SCAN+rVV10 relaxation, 2 runs (24 atoms): 13 s (120 k-points, 2 steps) and 17 s (36 k-points, 11 steps) on 16 vCPUs (AMD EPYC).", "r²SCAN+rVV10 single point with band energies, 3 runs (24 atoms, 36 k-points): from 8 s (bands at 40 k-points) to 15 s (bands at 89 k-points) on 16 vCPUs (AMD EPYC), summing to 33 s.", "Together these used 20 vCPU-minutes."]}}